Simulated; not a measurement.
{"material": "amorphous Sc₂Si₂O₇ on monolayer MoS₂", "family": "amorphous insulators on monolayer channels", "design": {"channel": "MoS2", "host": "Si", "guest": "Sc", "share": 0.5, "nitrogen": 0}, "what": "one periodic stack of amorphous Sc₂Si₂O₇ and monolayer MoS₂, with two interfaces", "formula": "Mo12Sc22H8O81S24Si22", "method": "A stack is periodic, with one perfect trigonal prismatic sheet of 12 formula units between the two faces of a film of the insulator. The film was melted and quenched alone by the learned potential PET-MAD, with every mass set to 25 u, and four hydrogens on each face, which extra anions balance (two H₂O in an oxide). Restraints kept it within 21 Å, the anions apart, and each hydrogen on an anion near its face. That potential, with D3's dispersion, laid the sheet on the film and set the stack's height. Then r²SCAN+rVV10 relaxed its atoms for up to about eight steps at Γ, and r²SCAN at one other k-point lined up the sheet and the film's middle by the potentials at their atoms. The insulator's edges are medians over 6 cells of the glass alone, which PET-MAD quenched and r²SCAN relaxed. They are from PBE0 with 1/ε∞ of exact exchange, in one snapshot of PET-MAD's zero-point and 300 K vibrations. The sheet is cut from the 2H crystal, as r²SCAN+rVV10 relaxes that. Its edges are the free sheet's in HSE06, each moved as spin–orbit coupling moves r²SCAN's. The code is our DFT code, but for the crystal, the spin–orbit shifts and the glass's ε∞, which are VASP's.", "check_against_measurements": {"summary": "This method failed its check, against 20 barriers for holes by photoemission on MoS₂ and WS₂ of one or more layers. A change of insulator was 1.31 eV off (root mean square), where 0.5 was allowed and predicting no change gives 1.28. The values were 1.0 eV off, and the worst, one each of TiO₂ and ZnO, 2.5 eV. Three changes of channel on silica were 0.95 eV off, against 0.57. Six conduction edges by internal photoemission were from 0.4 eV too low to 1.4 eV too high. These figures are from before hydrogen was tethered to the anions in the melt. The channel's gap, which the barrier for electrons subtracts, is unchecked, as are the density, the permittivity and the bonds.", "properties": {}}, "caveats": ["The barriers rest on the dipoles of the film's faces, which the potential and the assumed amount of hydrogen set, and the standard errors leave that out. The potential feels no long-range field, and nothing keeps a film unpolarised. So a stack's barriers are for the film's middle, between faces whose own can differ by 2 eV. An insulator that is grown on a sheet may meet it quite differently, and its screening of the sheet's gap isn't included.", "A stack has a gap if r²SCAN gives it over 0.3 eV at its one k-point. The others are averaged in, and the mean is unsound if they are the majority.", "By our own rule, a cell is partly crystallised if its cations' strongest Bragg peak is over half a perfect crystal's. Glassy ones have 0.15 to 0.4 of it, and some lie between.", "The hybrid's gaps of these glasses can miss those of real films by about 2 eV either way. Silica's is 9.9 eV against a measured 8.9 (Afanas'ev and Stesmans, 2000).", "The quick quench leaves defects in some films, such as molecules of water, or silicon with under four anions."], "against_photoemission": "This very pair wasn't compared. In the check's SiO₂ on monolayer MoS₂, the insulator's conduction edge over the channel's valence edge is 1.41 eV above one group's measured value. In the check's SiO₂ on multilayer MoS₂, the insulator's conduction edge over the channel's valence edge is 0.97 eV above one group's measured value. This design may miss by another amount.", "this_stack": {"electron_barrier_ev": 2.454, "hole_barrier_ev": 2.917, "r2scan_gap_at_one_k_point_ev": 2.11}, "mean_of_all_stacks": {"electron_barrier_ev": 2.617, "hole_barrier_ev": 2.756, "percent_with_a_gap": 100.0}, "partly_crystallised": false, "strongest_bragg_peak_of_the_cations": 0.186, "closest_pair_across_without_hydrogen": {"atoms": "S–O", "angstrom": 2.94}, "hydrogens_on_no_anion": 0, "quench_ps": 13.8, "structure_from_learned_potential": {"lattice_angstrom": [[11.0, 0.0, 0.0], [-5.5, 9.526, 0.0], [0.0, 0.0, 25.051]], "sites_fractional": [["Mo", 0.1612, 0.6557, 0.0571], ["S", 0.8288, 0.3238, 0.9949], ["S", 0.828, 0.3231, 0.1195], ["Mo", 0.3285, 0.9892, 0.0576], ["S", 0.9948, 0.6567, 0.9955], ["S", 0.9951, 0.6548, 0.1198], ["Mo", 0.1624, 0.1562, 0.0582], ["S", 0.8275, 0.8194, 0.997], ["S", 0.8276, 0.8219, 0.1202], ["Mo", 0.3285, 0.4895, 0.0569], ["S", 0.9969, 0.1573, 0.9968], ["S", 0.9953, 0.1573, 0.1198], ["Mo", 0.495, 0.8222, 0.0567], ["S", 0.1617, 0.4897, 0.9948], ["S", 0.1616, 0.4902, 0.119], ["Mo", 0.4956, 0.3226, 0.0569], ["S", 0.1603, 0.9894, 0.9964], ["S", 0.1626, 0.9896, 0.1202], ["Mo", 0.6606, 0.6542, 0.0578], ["S", 0.3279, 0.3216, 0.9952], ["S", 0.3302, 0.323, 0.1187], ["Mo", 0.8289, 0.9888, 0.0579], ["S", 0.4958, 0.6555, 0.9947], ["S", 0.4952, 0.6571, 0.1189], ["Mo", 0.662, 0.1567, 0.057], ["S", 0.3279, 0.8227, 0.9951], ["S", 0.3288, 0.8222, 0.1191], ["Mo", 0.8283, 0.4894, 0.0574], ["S", 0.4943, 0.1553, 0.9951], ["S", 0.4957, 0.157, 0.1192], ["Mo", 0.9949, 0.8216, 0.0584], ["S", 0.662, 0.4895, 0.9952], ["S", 0.6613, 0.4884, 0.1195], ["Mo", 0.9952, 0.3241, 0.0574], ["S", 0.6632, 0.9896, 0.9951], ["S", 0.6614, 0.9896, 0.119], ["Si", 0.3062, 0.0205, 0.7312], ["O", 0.3917, 0.8794, 0.606], ["O", 0.8563, 0.4189, 0.3445], ["O", 0.4664, 0.6349, 0.3832], ["O", 0.2026, 0.1643, 0.3404], ["O", 0.5912, 0.9742, 0.533], ["O", 0.5019, 0.4422, 0.5523], ["Sc", 0.6717, 0.5805, 0.7245], ["Sc", 0.5452, 0.8296, 0.5942], ["O", 0.1765, 0.1927, 0.8615], ["Sc", 0.5582, 0.748, 0.4545], ["Sc", 0.3491, 0.1761, 0.8513], ["Sc", 0.6536, 0.7038, 0.3345], ["O", 0.9034, 0.5323, 0.5232], ["O", 0.4598, 0.852, 0.426], ["O", 0.9738, 0.0695, 0.7941], ["O", 0.4251, 0.6098, 0.8418], ["O", 0.605, 0.913, 0.6786], ["O", 0.093, 0.4745, 0.4979], ["Sc", 0.4652, 0.2827, 0.4765], ["Si", 0.1078, 0.2228, 0.365], ["O", 0.7626, 0.9645, 0.6033], ["O", 0.277, 0.5974, 0.3021], ["O", 0.1389, 0.7315, 0.4745], ["Si", 0.4911, 0.7838, 0.8359], ["O", 0.8891, 0.9686, 0.8987], ["O", 0.8429, 0.359, 0.8123], ["O", 0.4551, 0.381, 0.8547], ["Si", 0.2718, 0.4668, 0.6303], ["O", 0.9844, 0.9888, 0.5046], ["Si", 0.7497, 0.0583, 0.6521], ["O", 0.6749, 0.4287, 0.7659], ["Sc", 0.3147, 0.079, 0.3629], ["O", 0.3764, 0.819, 0.8592], ["O", 0.1769, 0.659, 0.7697], ["O", 0.7797, 0.7934, 0.7499], ["O", 0.7488, 0.2024, 0.4286], ["O", 0.0042, 0.1135, 0.41], ["Si", 0.4894, 0.3881, 0.618], ["Si", 0.5194, 0.0569, 0.2986], ["O", 0.1678, 0.8817, 0.7573], ["O", 0.404, 0.9576, 0.7102], ["O", 0.1288, 0.3948, 0.5952], ["Si", 0.3929, 0.5668, 0.274], ["O", 0.8994, 0.2356, 0.5322], ["O", 0.1522, 0.9122, 0.3995], ["Si", 0.1361, 0.0037, 0.6328], ["Sc", 0.5264, 0.1046, 0.5871], ["Sc", 0.2948, 0.5576, 0.761], ["O", 0.7089, 0.6905, 0.4353], ["O", 0.9913, 0.9171, 0.663], ["Si", 0.0704, 0.6049, 0.5178], ["O", 0.5424, 0.1777, 0.8644], ["Sc", 0.8124, 0.0215, 0.5269], ["O", 0.01, 0.4867, 0.2522], ["O", 0.1772, 0.9089, 0.5949], ["O", 0.3361, 0.3644, 0.6362], ["Si", 0.0603, 0.2089, 0.8304], ["O", 0.6101, 0.5146, 0.6515], ["O", 0.7466, 0.952, 0.4518], ["O", 0.6568, 0.0892, 0.3341], ["O", 0.3975, 0.5999, 0.5932], ["O", 0.6528, 0.8608, 0.851], ["O", 0.4725, 0.1446, 0.4196], ["O", 0.933, 0.6329, 0.7389], ["O", 0.2547, 0.0742, 0.6805], ["O", 0.5345, 0.0328, 0.2359], ["O", 0.9658, 0.2505, 0.8714], ["Sc", 0.8512, 0.5578, 0.8125], ["O", 0.147, 0.2658, 0.5095], ["O", 0.2292, 0.9622, 0.8765], ["O", 0.2124, 0.3896, 0.3835], ["O", 0.3255, 0.49, 0.218], ["O", 0.4386, 0.3766, 0.4125], ["O", 0.4182, 0.4593, 0.3129], ["O", 0.7985, 0.894, 0.3556], ["Si", 0.5131, 0.5256, 0.8247], ["O", 0.7037, 0.4289, 0.4396], ["Si", 0.7559, 0.5816, 0.4118], ["O", 0.5944, 0.2156, 0.5155], ["O", 0.5022, 0.1923, 0.3129], ["Si", 0.0704, 0.3435, 0.5351], ["Sc", 0.9188, 0.9784, 0.7216], ["Si", 0.0951, 0.7504, 0.4146], ["O", 0.7111, 0.559, 0.3495], ["Sc", 0.1717, 0.7652, 0.8446], ["Sc", 0.8125, 0.0838, 0.3759], ["Si", 0.2216, 0.7954, 0.6123], ["O", 0.4846, 0.2425, 0.6144], ["O", 0.6909, 0.1553, 0.6302], ["Sc", 0.6583, 0.2794, 0.3724], ["O", 0.1404, 0.6628, 0.3746], ["Sc", 0.8203, 0.8265, 0.83], ["O", 0.9259, 0.6932, 0.4163], ["Si", 0.5291, 0.9336, 0.7324], ["O", 0.9659, 0.7531, 0.8421], ["O", 0.1544, 0.7337, 0.67], ["O", 0.2808, 0.1316, 0.5], ["Si", 0.3831, 0.4586, 0.3771], ["O", 0.0473, 0.5474, 0.8622], ["Sc", 0.0579, 0.4623, 0.3219], ["Si", 0.0996, 0.7195, 0.7305], ["O", 0.3915, 0.1419, 0.7744], ["Sc", 0.6323, 0.2374, 0.7904], ["Sc", 0.3484, 0.7518, 0.3602], ["Sc", 0.7962, 0.3417, 0.4943], ["Sc", 0.5615, 0.0416, 0.4603], ["O", 0.1117, 0.3718, 0.7992], ["Sc", 0.9073, 0.9022, 0.4276], ["O", 0.5437, 0.7106, 0.2731], ["O", 0.2608, 0.5299, 0.6857], ["Si", 0.4781, 0.5756, 0.5405], ["O", 0.6352, 0.0697, 0.7645], ["O", 0.6135, 0.7353, 0.5386], ["O", 0.1353, 0.1133, 0.5898], ["O", 0.9897, 0.244, 0.3319], ["O", 0.8788, 0.1183, 0.6906], ["Si", 0.9908, 0.3918, 0.8384], ["Si", 0.1399, 0.1174, 0.5247], ["O", 0.4706, 0.7878, 0.7675], ["O", 0.4039, 0.5637, 0.4853], ["O", 0.375, 0.929, 0.3251], ["O", 0.1578, 0.6644, 0.5721], ["O", 0.6834, 0.6168, 0.8345], ["O", 0.4767, 0.5212, 0.76], ["H", 0.8419, 0.4844, 0.3232], ["H", 0.0755, 0.5287, 0.2234], ["H", 0.3617, 0.4362, 0.201], ["H", 0.5529, 0.9586, 0.2267], ["H", 0.529, 0.0872, 0.8752], ["H", 0.9768, 0.048, 0.9104], ["H", 0.136, 0.9499, 0.8798], ["H", 0.8177, 0.9961, 0.8989]]}, "structure_after_r2scan": {"lattice_angstrom": [[11.0, 0.0, 0.0], [-5.5, 9.526, 0.0], [0.0, 0.0, 25.051]], "sites_fractional": [["Mo", 0.1153, 0.6364, 0.0547], ["S", 0.7831, 0.3039, 0.9922], ["S", 0.7808, 0.3028, 0.1174], ["Mo", 0.2818, 0.9695, 0.0548], ["S", 0.9485, 0.6366, 0.9924], ["S", 0.9487, 0.6358, 0.1172], ["Mo", 0.1152, 0.1362, 0.0555], ["S", 0.7805, 0.801, 0.9931], ["S", 0.781, 0.8021, 0.1175], ["Mo", 0.2824, 0.4704, 0.0547], ["S", 0.9492, 0.1386, 0.9942], ["S", 0.948, 0.1362, 0.1178], ["Mo", 0.4485, 0.8032, 0.0536], ["S", 0.115, 0.4693, 0.9926], ["S", 0.1164, 0.4708, 0.1173], ["Mo", 0.4491, 0.3029, 0.0545], ["S", 0.1147, 0.9697, 0.9933], ["S", 0.1154, 0.9691, 0.1176], ["Mo", 0.6146, 0.6357, 0.0547], ["S", 0.2815, 0.3026, 0.9926], ["S", 0.2833, 0.3035, 0.1167], ["Mo", 0.7818, 0.9693, 0.055], ["S", 0.4485, 0.6358, 0.9916], ["S", 0.4493, 0.6386, 0.1161], ["Mo", 0.6156, 0.1368, 0.0543], ["S", 0.2804, 0.8027, 0.9918], ["S", 0.2828, 0.8031, 0.1167], ["Mo", 0.7819, 0.4695, 0.0548], ["S", 0.4476, 0.1359, 0.9921], ["S", 0.449, 0.1364, 0.1168], ["Mo", 0.9481, 0.8025, 0.0552], ["S", 0.6155, 0.4695, 0.9921], ["S", 0.615, 0.4694, 0.1171], ["Mo", 0.9486, 0.304, 0.0556], ["S", 0.6166, 0.9705, 0.9917], ["S", 0.6144, 0.9691, 0.1163], ["Si", 0.3158, 0.0254, 0.7321], ["O", 0.4031, 0.8838, 0.6082], ["O", 0.8719, 0.4288, 0.3469], ["O", 0.4837, 0.6407, 0.3826], ["O", 0.2157, 0.1708, 0.3408], ["O", 0.6025, 0.9814, 0.5342], ["O", 0.5118, 0.4494, 0.5524], ["Sc", 0.6909, 0.588, 0.724], ["Sc", 0.5568, 0.8365, 0.5953], ["O", 0.1816, 0.1889, 0.8647], ["Sc", 0.5718, 0.7536, 0.4539], ["Sc", 0.3592, 0.1762, 0.8536], ["Sc", 0.6658, 0.7085, 0.3306], ["O", 0.9153, 0.5393, 0.5242], ["O", 0.4753, 0.859, 0.4252], ["O", 0.988, 0.0761, 0.7941], ["O", 0.4381, 0.613, 0.8417], ["O", 0.6163, 0.9182, 0.6806], ["O", 0.1046, 0.4811, 0.4992], ["Sc", 0.4784, 0.2892, 0.4774], ["Si", 0.121, 0.2284, 0.3661], ["O", 0.773, 0.9702, 0.6049], ["O", 0.2879, 0.6008, 0.3036], ["O", 0.1503, 0.7375, 0.4754], ["Si", 0.5052, 0.7872, 0.8375], ["O", 0.9296, 0.97, 0.8993], ["O", 0.8567, 0.3655, 0.8134], ["O", 0.4601, 0.3809, 0.8509], ["Si", 0.2834, 0.474, 0.6311], ["O", 0.9954, 0.9955, 0.5056], ["Si", 0.76, 0.0634, 0.654], ["O", 0.6849, 0.4315, 0.7659], ["Sc", 0.33, 0.0874, 0.3636], ["O", 0.39, 0.8209, 0.861], ["O", 0.1856, 0.6665, 0.7715], ["O", 0.7942, 0.7992, 0.7512], ["O", 0.7629, 0.2097, 0.4297], ["O", 0.0164, 0.1164, 0.4104], ["Si", 0.5012, 0.3959, 0.6182], ["Si", 0.5352, 0.0676, 0.2988], ["O", 0.1736, 0.8892, 0.7564], ["O", 0.413, 0.9606, 0.7121], ["O", 0.1392, 0.4001, 0.5964], ["Si", 0.3986, 0.5663, 0.2733], ["O", 0.9102, 0.241, 0.5336], ["O", 0.1693, 0.9191, 0.3998], ["Si", 0.1502, 0.0118, 0.6332], ["Sc", 0.5359, 0.1095, 0.5877], ["Sc", 0.3087, 0.5669, 0.7618], ["O", 0.7251, 0.6972, 0.4399], ["O", 0.0039, 0.9244, 0.6624], ["Si", 0.0822, 0.6119, 0.5189], ["O", 0.5558, 0.1866, 0.8662], ["Sc", 0.8228, 0.0264, 0.5286], ["O", 0.0212, 0.4848, 0.2532], ["O", 0.1923, 0.9171, 0.5957], ["O", 0.3484, 0.3721, 0.6372], ["Si", 0.0729, 0.2138, 0.8313], ["O", 0.6238, 0.5227, 0.6509], ["O", 0.7584, 0.9598, 0.453], ["O", 0.6708, 0.0983, 0.3351], ["O", 0.4069, 0.6057, 0.593], ["O", 0.6672, 0.8625, 0.8522], ["O", 0.4872, 0.1517, 0.4205], ["O", 0.9403, 0.6376, 0.7391], ["O", 0.2688, 0.0829, 0.681], ["O", 0.5519, 0.054, 0.2356], ["O", 0.9744, 0.2507, 0.8715], ["Sc", 0.8606, 0.5604, 0.8138], ["O", 0.1579, 0.2725, 0.51], ["O", 0.2399, 0.9627, 0.8773], ["O", 0.2263, 0.3952, 0.3847], ["O", 0.3214, 0.4842, 0.2193], ["O", 0.4526, 0.3814, 0.4122], ["O", 0.4277, 0.462, 0.3125], ["O", 0.8032, 0.8953, 0.3576], ["Si", 0.5249, 0.5289, 0.823], ["O", 0.717, 0.4358, 0.441], ["Si", 0.769, 0.5892, 0.4136], ["O", 0.6062, 0.2213, 0.5162], ["O", 0.5164, 0.2017, 0.3147], ["Si", 0.0814, 0.3494, 0.5362], ["Sc", 0.9322, 0.9833, 0.7223], ["Si", 0.109, 0.7572, 0.4151], ["O", 0.7207, 0.5657, 0.3516], ["Sc", 0.1842, 0.7632, 0.8484], ["Sc", 0.8254, 0.09, 0.3774], ["Si", 0.2328, 0.801, 0.614], ["O", 0.4957, 0.2498, 0.614], ["O", 0.6984, 0.1575, 0.6315], ["Sc", 0.6724, 0.2875, 0.3735], ["O", 0.1553, 0.67, 0.3754], ["Sc", 0.8313, 0.8288, 0.8314], ["O", 0.9397, 0.7005, 0.4157], ["Si", 0.5397, 0.939, 0.7342], ["O", 0.9792, 0.7523, 0.843], ["O", 0.1637, 0.7385, 0.6713], ["O", 0.2916, 0.1379, 0.4991], ["Si", 0.3973, 0.4639, 0.377], ["O", 0.0647, 0.5485, 0.8656], ["Sc", 0.0708, 0.467, 0.3232], ["Si", 0.1076, 0.7261, 0.7319], ["O", 0.4009, 0.1444, 0.7762], ["Sc", 0.6425, 0.243, 0.7917], ["Sc", 0.3628, 0.7592, 0.3597], ["Sc", 0.8085, 0.3479, 0.4958], ["Sc", 0.5754, 0.0478, 0.4607], ["O", 0.1264, 0.3768, 0.801], ["Sc", 0.917, 0.906, 0.4293], ["O", 0.5494, 0.7099, 0.2705], ["O", 0.2728, 0.5386, 0.6863], ["Si", 0.4886, 0.5831, 0.5405], ["O", 0.646, 0.0754, 0.7661], ["O", 0.6232, 0.7431, 0.5389], ["O", 0.1504, 0.1216, 0.59], ["O", 0.0022, 0.2493, 0.3336], ["O", 0.8906, 0.1238, 0.6919], ["Si", 0.0031, 0.3949, 0.8401], ["Si", 0.1519, 0.1243, 0.5249], ["O", 0.4826, 0.7934, 0.7691], ["O", 0.4159, 0.5704, 0.4848], ["O", 0.3915, 0.9374, 0.3247], ["O", 0.1696, 0.6711, 0.5732], ["O", 0.6951, 0.6178, 0.8343], ["O", 0.4926, 0.5319, 0.7586], ["H", 0.8576, 0.4936, 0.3251], ["H", 0.0831, 0.5128, 0.2228], ["H", 0.3382, 0.4132, 0.2044], ["H", 0.5719, 0.9848, 0.2212], ["H", 0.5518, 0.1031, 0.8806], ["H", 0.0278, 0.0477, 0.897], ["H", 0.1451, 0.9451, 0.8819], ["H", 0.8727, 0.0138, 0.905]]}, "definitions": "The barrier for holes is the channel's valence edge less the insulator's, and that for electrons is the insulator's conduction edge less the channel's. By our own rule, the glass's valence edge passes over one filled level for every 20 anions, which in oxides usually puts it 0.2 to 0.7 eV under the highest, and with nitrogen can put it further. Its conduction edge passes over up to as many empty levels that are spread over fewer than ten atoms.", "run_times": ["r²SCAN and HSE06 on the channel in our DFT code, 2 runs (3 to 12 atoms): 8 to 30 s each on 16 vCPUs (AMD EPYC, Intel Xeon).", "melt, quench and vibrations of the glass with PET-MAD, 6 runs (110 atoms): 1,724 to 2,504 s each on 4 vCPUs (AMD EPYC).", "r²SCAN relaxation of the glass in our DFT code, 6 runs (110 atoms): 144 to 370 s each on 16 vCPUs (AMD EPYC, Intel Xeon).", "levels of the glass in our DFT code, once with HSE06 and twice with dielectric-dependent PBE0, 6 runs (110 atoms): 204 to 1,012 s each on 16 vCPUs (AMD EPYC).", "melt and quench of the film with PET-MAD, 16 runs (133 atoms): 1,835 to 2,863 s each on 4 vCPUs (AMD EPYC).", "relaxation of the sheet on the film with PET-MAD and D3, 16 runs (169 atoms): 465 to 629 s each on 4 vCPUs (AMD EPYC).", "r²SCAN+rVV10 relaxation of the stack in our DFT code, 16 runs (169 atoms): 57 to 307 s each on 16 vCPUs (AMD EPYC, Intel Xeon)."]}